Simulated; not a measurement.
{"formula": "PtBi2", "space_group": "Pa-3", "property": "dilute substitutional solute", "of": {"solute": "Cu"}, "method": {"name": "r²SCAN+rVV10 supercell, relaxed in a fixed cell and corrected for its strain", "program": "dft", "known_error": "In pure non-magnetic metals, plain r²SCAN missed 22 measured heats of solution by 0.13 eV on average and up to 0.5, 32 changes of volume by 0.6 Å³ and up to 3.8, with transition metals' the worst, and 18 bindings with a vacancy by 0.07 eV and up to 0.2, and all three heats at saturation were 0.3 to 0.7 eV too high; no compound was checked."}, "notes": ["One atom of Cu took the place of one of Pt or Bi in a supercell of 48 atoms that repeats every 11.7 Å, and the atoms were relaxed in the fixed cell. Each of two unlike sites was calculated.", "The values leave out spin–orbit coupling.", "The remaining notes are on the crystal's structure and ground state.", "A real form can lie above another if it is made at high pressure or temperature. DFT can also misrank two forms, as r²SCAN puts rutile above anatase, and hcp Co above bcc."], "structure": {"cell": {"a": 6.734}, "sites": [["Pt", "4a", 0, 0, 0], ["Bi", "8c", 0.3709, 0.3709, 0.3709]], "relaxed_in": "r²SCAN+rVV10", "starting_structure": "a measured one from the Crystallography Open Database"}, "values": {"replaces": "Pt", "heat_of_solution_from_its_element_eV": 0.61, "chemical_potential_of_the_replaced_atom_for_that_heat_from_its_element_eV": -0.8, "heat_of_solution_at_saturation_eV": 0.61, "change_of_volume_Å3_per_solute_atom": -1.2}, "ground_state": {"method": "r²SCAN+rVV10", "program": "dft", "energy_above_hull_meV_per_atom": 7, "magnetic_order": "none"}, "notes_on_the_results": {"notes": ["Its heat of solution on Pt is 0.61 eV, counted from fcc Cu (space group Fm-3m). That is for the growth of the host that favours the solute most, with a chemical potential, counted from the element at 0 K, of −0.80 eV for Pt, in equilibrium with elemental Bi. The heat would be 1.70 eV on Bi, in the growth that favours each. So those differences needn't be site preferences. The Cu prefers the site of Pt to that of Bi by 1.36 eV where the host is grown poorest in Pt, and the site of Pt to that of Bi by 0.57 eV where it is poorest in Bi. None of the compounds of Cu that were calculated would form first in that growth, so the heat at saturation is the same. The higher the heat at saturation, the less dissolves.", "With the Cu on Pt, relaxing moves the nearest atoms: 6 Bi by 0.02 Å inwards. The Cu stays on the site, and as nearest neighbours has 6 Bi at 2.76 Å. By the cell's stress and the host's bulk modulus, each atom of Cu would shrink the crystal by 1.2 Å³, or 5% of a mean atom's volume. The Cu has next to no moment.", "On Bi the Cu would change the volume by −11.1 Å³, and has 3 Pt at 2.69 Å and 1 Bi at 2.75 Å.", "No site between the atoms was calculated. Each cell was relaxed again after the Cu had been pushed 0.3 Å off its place, so that no symmetry could hold it. That gained no more than 0.02 eV. A lower form may still have been missed. Zero-point motion and the entropy of vibrations are left out.", "The remaining notes are on the crystal's structure and ground state.", "The crystal lies 7 meV per atom above another structure of this formula, one from the Materials Project in space group Pbca.", "Spin–orbit coupling takes the ground state's density of states at the Fermi level from 0.27 to 0.20 per eV per atom."]}, "run_times": {"this_property": ["Choice of a supercell: 2 s on 16 vCPUs (AMD EPYC).", "r²SCAN+rVV10 single point, 7 runs: from 7 s (12 atoms, 500 k-points) to 1.8 min (48 atoms, 3×3×3 k-mesh, spin-polarised) on 16 vCPUs, summing to 5.1 min.", "r²SCAN+rVV10 relaxation in a fixed cell, 6 runs (48 atoms, 3×3×3 k-mesh): from 17 s (4 steps) to 2.5 min (5 steps) on 16 vCPUs, summing to 6.5 min.", "Together these used 3.1 vCPU-hours.", "Its runs, timed or not, include those on the perfect crystal, but not any shared ones behind its elements' energies and its competing phases."]}}